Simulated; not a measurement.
{"formula": "C28H32NiP2S2", "space_group": "P-1", "property": "spin–orbit splittings at the band edges", "method": {"name": "r²SCAN with spin–orbit coupling", "program": "dft", "known_error": "In our tests on 11 semiconductors with no atom heavier than tellurium, r²SCAN's split-off energies were typically 5% under the measured ones (in Carrier and Wei, arXiv:cond-mat/0403409), while its gaps are usually too narrow, and its spin splittings have had only one test against measurement (Sakano et al., arXiv:1205.3005)."}, "notes": ["The bands, and so the gap, were made self-consistent with spin–orbit coupling, with no atom moved.", "The crystal has an inversion, which with time reversal keeps every level twofold, so no band's spins are split.", "Coordinates of k are in the reciprocal axes of the conventional cell.", "The remaining notes are on the crystal's structure and ground state.", "In a crystal of molecules, the gap in r²SCAN+rVV10 was typically 35 to 45% narrower than by G₀W₀ in our tests."], "structure": {"cell": {"a": 7.936, "b": 8.811, "c": 9.91, "alpha": 89.91, "beta": 110.73, "gamma": 101.73}, "sites": [["Ni", "1a", 0, 0, 0], ["C", "2i", 0.051, 0.0847, 0.6693], ["C", "2i", 0.0606, 0.689, 0.6652], ["C", "2i", 0.1048, 0.7693, 0.7996], ["C", "2i", 0.1787, 0.7789, 0.2314], ["C", "2i", 0.1927, 0.6271, 0.2061], ["C", "2i", 0.198, 0.6713, 0.6141], ["C", "2i", 0.2181, 0.3343, 0.882], ["C", "2i", 0.2914, 0.8266, 0.8839], ["C", "2i", 0.3376, 0.8889, 0.3112], ["C", "2i", 0.3626, 0.5854, 0.2638], ["C", "2i", 0.3827, 0.7332, 0.6962], ["C", "2i", 0.4279, 0.8095, 0.8312], ["C", "2i", 0.4808, 0.3057, 0.6537], ["C", "2i", 0.4933, 0.1533, 0.6311], ["P", "2i", 0.038, 0.1574, 0.8362], ["H", "2i", 0.0397, 0.176, 0.5942], ["H", "2i", 0.0606, 0.016, 0.3793], ["H", "2i", 0.0837, 0.3561, 0.3998], ["H", "2i", 0.0723, 0.5398, 0.1428], ["H", "2i", 0.1816, 0.0494, 0.6925], ["H", "2i", 0.1608, 0.6127, 0.508], ["H", "2i", 0.1883, 0.4104, 0.7932], ["H", "2i", 0.2292, 0.3959, 0.9809], ["H", "2i", 0.3279, 0.8851, 0.9899], ["H", "2i", 0.3493, 0.3028, 0.8971], ["H", "2i", 0.329, 1.0085, 0.327], ["H", "2i", 0.3712, 0.4669, 0.2441], ["H", "2i", 0.3492, 0.3398, 0.6089], ["H", "2i", 0.3722, 0.066, 0.5693], ["H", "2i", 0.4281, 0.1423, 0.1044], ["H", "2i", 0.4897, 0.7235, 0.6547], ["S", "2i", 0.0772, 0.2087, 0.1459]], "relaxed_in": "r²SCAN+rVV10", "starting_structure": "a measured one from the Crystallography Open Database"}, "values": {"r²SCAN_gap_without_the_coupling_eV": 2.07, "r²SCAN_gap_with_the_coupling_eV": 2.07, "valence_top_at": "near k = (0.33, −0.08, 0.08)", "conduction_bottom_at": "Γ", "valence_spin_splitting_meV": 0, "valence_spin_splitting_coefficient_α_eV_Å": 0, "conduction_spin_splitting_meV": 0, "conduction_spin_splitting_coefficient_α_eV_Å": 0}, "ground_state": {"method": "r²SCAN+rVV10", "program": "dft", "energy_above_hull_meV_per_atom": 132, "magnetic_order": "none"}, "notes_on_the_results": {"notes": ["Without the coupling, neither edge is a threefold level that lies clear of the other bands, so no split-off energy is given."]}, "run_times": {"this_property": ["r²SCAN single point, 2 runs (65 atoms): 7 s (18 k-points) and 17 s (75 k-points) on 16 vCPUs (AMD EPYC).", "r²SCAN single point with band energies, 2 runs (65 atoms, 18 k-points): 28 s (bands at 55 k-points) and 31 s (bands at 77 k-points) on 16 vCPUs (Intel Xeon).", "r²SCAN+SOC single point with band energies (65 atoms, 18 k-points, with a search for the band edges over many further k-points): 31 s on 16 vCPUs (Intel Xeon).", "Together these used 30 vCPU-minutes."]}}